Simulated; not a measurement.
{"formula": "CuCoP2O7", "space_group": "P1", "property": "band gap", "method": {"name": "HSE06, without phonons or spin–orbit coupling", "program": "dft", "known_error": "In our tests on 44 magnetic insulators of 3d metals, HSE06 missed the measured gap, mostly an edge of absorption, by 0.7 eV on average, and was usually too wide."}, "notes": ["Whether the gap is direct is judged in the zone of the magnetic cell, which is twice as large as the crystal's primitive cell and folds its bands.", "Excitations within a partly filled d shell can absorb light far below this gap.", "The remaining notes are on the crystal's structure and ground state.", "r²SCAN binds monovalent Cu in oxides too weakly against divalent Cu and the metal, by about 0.1 eV for each Cu atom in our test against measurement. So it makes Cu₂O unstable against CuO and Cu, though the real one is stable.", "r²SCAN+U can choose the wrong magnetic order, or give one to a crystal that really has none.", "With a U, an order of the d orbitals can distort a crystal far more than it really does."], "structure": {"cell": {"a": 4.557, "b": 5.224, "c": 5.421, "alpha": 101.21, "beta": 100.98, "gamma": 101.15}, "sites": [["Cu", "1a", 0, 0, 0], ["Co", "1a", 0.9878, 0.6484, 0.4092], ["P", "1a", 0.4226, 0.5138, 0.895], ["P", "1a", 0.6028, 0.1022, 0.4764], ["O", "1a", 0.2383, 0.6747, 0.7544], ["O", "1a", 0.2436, 0.3532, 0.0451], ["O", "1a", 0.2897, 0.9331, 0.3097], ["O", "1a", 0.5308, 0.3134, 0.6923], ["O", "1a", 0.7271, 0.6966, 0.0687], ["O", "1a", 0.7855, 0.9341, 0.6195], ["O", "1a", 0.7885, 0.2551, 0.3254]], "relaxed_in": "r²SCAN+U (U = 2.3 eV on Co)", "starting_structure": "a calculated one from the Materials Project"}, "values": {"band_gap_eV": 3.14, "gap_type": "indirect, but nearly direct", "least_direct_gap_eV": 3.16, "sizes_of_the_largest_moments_within_atomic_spheres_μB": {"Co": 2.58, "Cu": 0.8}}, "ground_state": {"method": "r²SCAN+U", "program": "dft", "energy_above_hull_meV_per_atom": 25, "band_gap_eV": 1.33, "magnetic_order": "antiferromagnetic"}, "notes_on_the_results": {"notes": ["The remaining notes are on the crystal's structure and ground state.", "The crystal's relaxation began in space group C2 with 11 atoms in the primitive cell, and didn't keep that symmetry.", "The crystal lies 25 meV per atom above another structure of this formula, one built by analogy with a form of ZnCoP₂O₇, in space group P2_1/c."]}, "run_times": {"this_property": ["HSE06 single point with band energies (22 atoms, 36 k-points, bands at 5 k-points, spin-polarised): 19 min on 16 vCPUs (AMD EPYC)."]}}